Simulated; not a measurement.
{"formula": "Au3Sn2Bi", "space_group": "P2_1/m", "property": "plasma frequency and Fermi velocity", "method": {"name": "r²SCAN", "program": "The DFT code and BoltzTraP2 26.3.1", "known_error": "In our tests on 28 metals, its plasma frequencies missed the measured ones by 13% in the median and were mostly too high, most of all in the magnets Fe and FeSn, at 1.7 and 2.6 times the measured."}, "notes": ["BoltzTraP2 interpolated the bands from 11273 irreducible k-points. The sums over the Fermi surface are at 300 K, without spin–orbit coupling. The plasma frequency is Drude's, unscreened. All electrons are taken to have one mean free path λ, which isn't calculated. Correlations that make electrons heavier are left out."], "structure": {"cell": {"a": 7.425, "b": 4.237, "c": 9.459, "beta": 105.64}, "sites": [["Au", "2e", 0.1395, 0.25, 0.1514], ["Au", "2e", 0.268, 0.25, 0.511], ["Au", "2e", 0.37, 0.25, 0.8313], ["Sn", "2e", 0.5127, 0.25, 0.3306], ["Sn", "2e", 0.7446, 0.25, 0.0078], ["Bi", "2e", 0.9632, 0.25, 0.6603]], "relaxed_in": "r²SCAN", "starting_structure": "a calculated one from the Alexandria database"}, "values": {"plasma_frequency_eV": 6.32, "rms_fermi_velocity_1e5_m_per_s": 9.2, "resistivity_times_mean_free_path_1e-16_ohm_m2": 12.0, "lowest_plasma_frequency_eV": 5.86, "highest_plasma_frequency_eV": 6.62, "resistivity_times_mean_free_path_along_best_axis_1e-16_ohm_m2": 10.9, "resistivity_times_mean_free_path_along_worst_axis_1e-16_ohm_m2": 13.7}, "ground_state": {"method": "r²SCAN", "program": "dft", "energy_above_hull_meV_per_atom": 45, "magnetic_order": "none"}, "notes_on_the_results": {"notes": ["The plasma frequency is 6.62 eV along b, 6.45 normal to the ab plane and 5.86 along a, with a root mean square of 6.32. On their own k-mesh, these sums have 0.43 states per eV and atom at the Fermi level.", "The resistivity times λ is 10.9 × 10⁻¹⁶ Ω m² along b, 11.8 normal to the ab plane and 13.7 along a, with a harmonic mean of 12.0."]}, "run_times": {"this_property": ["r²SCAN single point with band energies, 28 runs (12 atoms, 144 k-points): from 22 s (bands at 80 k-points) to 2.1 min (bands at 812 k-points) on 16 vCPUs (Intel Xeon), summing to 32 min.", "BoltzTraP2, band interpolation and Boltzmann transport, 4 runs (12 atoms): from 8 s (8 bands, 80 irreducible k-points) to 25 s (9 bands, 1,441 irreducible k-points) on 4 vCPUs (AMD EPYC), summing to 56 s.", "BoltzTraP2, band interpolation and Boltzmann transport, 2 runs (12 atoms, 9 bands): 36 s (4,062 irreducible k-points) and 5.0 min (11,273 irreducible k-points) on 32 vCPUs (AMD EPYC).", "Together these used 12 vCPU-hours."]}}